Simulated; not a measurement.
{"material": "TaRh₃ on Ge(111)", "family": "metallic compounds on silicon and germanium", "design": {"semiconductor": "Ge", "face": "(111)", "contact": "TaRh3"}, "name": "TaRh₃ on Ge(111)", "semiconductor": "Ge", "semiconductor_face": "(111)", "contact": "TaRh3", "contact_structure": "relaxed from COD 1537859", "contact_space_group": "Pm-3m", "spin": "none, so any magnetic order is left out", "terminating_element": null, "segregated_element": null, "method": "Periodic cells of alternating semiconductor and contact, each with two interfaces and its own orientation of the contact, which takes the strain. The learned potential PET-MAD chose each cell's endings and arrangement. Our DFT code then relaxed all but the semiconductor's middle in r²SCAN (PAW, 480 eV). A barrier joins r²SCAN's Fermi level to the bulk's HSE06 band edges through the electrostatic potential in that middle, with spin–orbit coupling in the valence edge. It and the interface energy are means of the cell's two interfaces. The interface energy is against the bulk semiconductor and the strained contact, whose strain energy is the learned potential's, at the chemical potentials given, which are in the middle of any range that is left free, and against the pure element for any added atoms. That with no reservoir has each cell at the potentials that favour it least, of those that the two crystals allow. A relaxation has settled once its forces are under 0.12 eV/Å and the next step promises under 0.03 eV, or once they are under 0.35 eV/Å and two steps have gained under 0.03 eV.", "check_against_measurements": {"summary": "This method failed its comparison with measurements on such contacts. Against published barriers of 12 compound contacts on Si and Ge, half of them sputtered nitrides and most with one reading, it was 0.30 eV off (root mean square). The difference between two contacts was 0.36 eV off, which is worse than the 0.26 eV of predicting none, and had the right sign in only 7 of 18 pairs that differ by 0.2 eV or more. Three of the nitrides, including the worst miss, had an amorphous layer at the interface, which the calculation lacks, but it fails without them too. SiGe and interface energies are unchecked. So these values are this method's, and aren't known to be a real contact's.", "properties": {}}, "known_limit": "In the comparison with measurements, six of the seven contacts on Ge whose electron barriers were calculated under 0.35 eV measure 0.49 to 0.60 eV. So a low calculated electron barrier on Ge, or a high one for holes, is probably not a real contact's.", "notes": ["every interface is clean and at 0 K; the search lets the outer 3 to 4 Å of each crystal mix, which for a reactive metal can take up most or all of the contact, as that may be only 11 Å thick", "the search is short and can miss the lowest arrangement, and the barriers have no image lowering or band bending", "the k-mesh is shifted to leave out the zone's centre, so states at a band's very edge aren't sampled; a negative barrier means that the Fermi level lies in the band, and its size is rough", "VASP supplied the band edges' small steps from the k-mesh to the true extrema, and the spin–orbit shift"], "caution": "Some of these results are doubtful; see the notes after them.", "electron_barrier_eV": 0.59, "hole_barrier_eV": 0.06, "hse06_band_gap_eV": 0.65, "interface_energy_J_per_m2": 0.89, "interface_energy_with_no_reservoir_J_per_m2": 1.04, "values_are": "means over the cells", "cells_without_a_result": 0, "barrier_standard_error_eV": 0.1, "barrier_standard_error_is": "from the 0.14 eV by which such a contact's cells usually scatter", "chemical_potentials_against_the_elements_eV": {"Ge": 0.0, "Ta": -1.3, "Rh": -0.43}, "cells": [{"contact_face": "(111)", "contact_strains_percent": [-2.8, -2.8], "area_angstrom2": 97.6, "formula": "Ge108Rh71Ta22", "electron_barrier_eV": 0.53, "hole_barrier_eV": 0.12, "interface_energy_J_per_m2": 0.84, "k_mesh": [4, 4, 1], "largest_force_eV_per_angstrom": 0.097, "relaxation_settled": true, "thickest_mixed_layer_angstrom": 2.3, "contact_atoms": 93, "contact_atoms_over_3.6_angstrom_from_the_semiconductors": 50, "structure_from_the_learned_potential": {"lattice_angstrom": [[-2.007, 10.427, 0.0], [-8.027, -6.951, 0.0], [-3.763, 2.17, 37.827]], "species": ["Ta", "Ta", "Rh", "Ta", "Rh", "Rh", "Ta", "Rh", "Rh", "Rh", "Rh", "Rh", "Rh", "Rh", "Rh", "Rh", "Ge", "Ge", "Ta", "Ta", "Rh", "Ta", "Rh", "Rh", "Rh", "Rh", "Rh", "Rh", "Rh", "Rh", "Rh", "Rh", "Ge", "Ge", "Ge", "Ge", "Rh", "Ge", "Ge", "Ge", "Ge", "Ge", "Ge", "Ge", "Ge", "Ge", "Ge", "Ge", "Ge", "Ge", "Ge", "Ge", "Ge", "Ge", "Ge", "Ge", "Ge", "Ge", "Ge", "Ge", "Ge", "Ge", "Ge", "Ge", "Ge", "Ge", "Ge", "Ge", "Ge", "Ge", "Ge", "Ge", "Ge", "Ge", "Ge", "Ge", "Ge", "Ge", "Ge", "Ge", "Ge", "Ge", "Ge", "Ge", "Ge", "Ge", "Ge", "Ge", "Ge", "Ge", "Ge", "Ge", "Ge", "Ge", "Ge", "Ge", "Ge", "Ge", "Ge", "Ge", "Ge", "Ge", "Ge", "Ge", "Ge", "Ge", "Ge", "Ge", "Ge", "Ge", "Ge", "Ge", "Ge", "Ge", "Ge", "Ge", "Ge", "Ge", "Ge", "Ge", "Ge", "Ge", "Ge", "Ge", "Ge", "Ge", "Ge", "Ge", "Ge", "Ge", "Ge", "Ge", "Ge", "Ge", "Ge", "Ge", "Ge", "Rh", "Rh", "Rh", "Rh", "Rh", "Rh", "Rh", "Rh", "Rh", "Rh", "Rh", "Ta", "Ta", "Ta", "Ge", "Ge", "Rh", "Rh", "Rh", "Rh", "Rh", "Rh", "Rh", "Rh", "Rh", "Rh", "Ta", "Ta", "Rh", "Rh", "Ta", "Ta", "Rh", "Rh", "Rh", "Rh", "Rh", "Rh", "Rh", "Rh", "Rh", "Rh", "Rh", "Rh", "Ta", "Ta", "Ta", "Ta", "Rh", "Rh", "Rh", "Rh", "Rh", "Rh", "Rh", "Rh", "Rh", "Rh", "Rh", "Rh", "Ta", "Ta", "Ta", "Ta"], "cartesian_positions_angstrom": [[-4.21, 4.934, -15.593], [-3.167, -0.265, -15.429], [-4.679, 7.565, -15.592], [-8.159, 1.468, -15.426], [-2.168, 6.682, -15.557], [-2.652, 9.304, -15.58], [-7.168, -3.746, -15.386], [-8.667, 4.067, -15.558], [-1.135, 1.442, -15.545], [-1.664, 4.056, -15.53], [-6.147, 3.201, -15.536], [-3.661, 2.335, -15.523], [-5.667, 0.597, -15.504], [-5.184, -2.016, -15.488], [-6.656, 5.825, -15.51], [-7.691, -1.139, -15.485], [-2.538, 5.254, -13.434], [-3.181, 8.026, -13.501], [-7.143, 4.368, -13.419], [-2.106, 2.48, -13.398], [-3.672, -1.714, -13.252], [-6.189, -0.836, -13.348], [-9.218, 2.634, -13.254], [-7.652, -5.252, -13.228], [-4.881, 6.228, -13.214], [-4.19, 0.905, -13.188], [-6.64, 1.79, -13.183], [-8.773, 0.006, -13.152], [-4.55, 3.55, -13.189], [-8.199, -2.619, -13.162], [-5.6, -3.479, -13.133], [-1.663, 0.001, -12.897], [-8.216, 1.598, -11.258], [-3.457, -0.415, -11.206], [-6.423, 5.816, -11.208], [-0.038, 0.205, -11.124], [-2.285, 4.14, -11.132], [-6.167, 3.214, -11.059], [-8.154, -4.095, -11.081], [-3.837, 2.244, -11.078], [-8.44, -1.084, -10.966], [-6.128, -2.362, -10.996], [-3.931, 6.004, -10.898], [-3.915, -0.008, -8.737], [-8.039, -0.023, -8.664], [-2.022, 3.591, -8.702], [-8.042, -6.908, -8.64], [-3.996, 6.967, -8.62], [-5.992, -3.385, -8.667], [-6.019, 3.444, -8.564], [-5.981, 1.098, -7.836], [-8.026, 4.671, -7.823], [-1.999, 1.254, -7.82], [-1.99, 8.13, -7.811], [-3.973, -2.286, -7.781], [-4.016, 4.658, -7.746], [-8.031, -2.307, -7.731], [-8.027, -2.317, -5.325], [-2.007, 8.11, -5.325], [-6.02, 1.158, -5.325], [-8.027, 4.634, -5.325], [-2.007, 1.158, -5.325], [-4.013, 4.634, -5.325], [-4.013, -2.317, -5.325], [-6.02, -1.158, -4.506], [-8.027, 2.317, -4.506], [-4.013, 2.317, -4.506], [-6.02, 5.793, -4.506], [-8.027, -4.634, -4.506], [-2.007, 5.793, -4.506], [-2.007, -1.158, -4.506], [-6.02, -1.158, -2.048], [-8.027, 2.317, -2.048], [-4.013, 2.317, -2.048], [-6.02, 5.793, -2.048], [-8.027, -4.634, -2.048], [-2.007, 5.793, -2.048], [-2.007, -1.158, -2.048], [-4.013, 0.0, -1.229], [-6.02, 3.476, -1.229], [-2.007, 3.476, -1.229], [-4.013, 6.951, -1.229], [-6.02, -3.476, -1.229], [-8.027, 0.0, -1.229], [-2.007, 10.427, -1.229], [-4.013, 0.0, 1.229], [-6.02, 3.476, 1.229], [-2.007, 3.476, 1.229], [-4.013, 6.951, 1.229], [-6.02, -3.476, 1.229], [-8.027, 0.0, 1.229], [0.0, 0.0, 1.229], [-2.007, 1.158, 2.048], [-4.013, 4.634, 2.048], [-8.027, -2.317, 2.048], [-2.007, 8.11, 2.048], [-4.013, -2.317, 2.048], [-6.02, 1.158, 2.048], [-8.027, 4.634, 2.048], [-2.007, 1.158, 4.506], [-4.013, 4.634, 4.506], [-8.027, -2.317, 4.506], [-2.007, 8.11, 4.506], [-4.013, -2.317, 4.506], [-6.02, 1.158, 4.506], [-8.027, 4.634, 4.506], [-8.027, -4.634, 5.325], [-2.007, 5.793, 5.325], [-6.02, -1.158, 5.325], [-8.027, 2.317, 5.325], [-2.007, -1.158, 5.325], [-4.013, 2.317, 5.325], [-6.02, 5.793, 5.325], [-8.046, 2.385, 7.736], [-6.043, -1.183, 7.746], [-2.053, -1.15, 7.776], [-4.073, 2.311, 7.772], [-8.044, -4.649, 7.843], [-2.026, 5.824, 7.838], [-6.021, 5.818, 7.87], [-7.979, 0.082, 8.53], [-2.06, 3.451, 8.652], [-4.086, -0.035, 8.634], [-0.048, -0.032, 8.675], [-6.057, -3.45, 8.708], [-4.015, 7.032, 8.732], [-6.068, 3.476, 8.754], [-9.313, 2.727, 10.984], [-5.239, 2.464, 10.998], [-7.746, 0.481, 10.975], [-3.122, 7.612, 10.993], [-7.27, 4.448, 11.058], [-4.6, -0.573, 11.038], [-2.455, 2.967, 11.08], [-2.022, 0.355, 11.164], [-1.576, 5.616, 11.231], [-6.102, -3.331, 11.202], [-5.944, 0.715, 12.655], [-2.917, 9.4, 12.903], [-6.797, 5.975, 13.035], [-5.407, -1.849, 13.033], [-6.302, 3.365, 13.081], [-1.39, 1.638, 13.16], [-1.991, 4.192, 13.202], [-3.449, -0.138, 13.193], [-8.457, 1.568, 13.176], [-7.457, -3.608, 13.163], [-2.655, 6.784, 13.263], [-8.934, 4.234, 13.337], [-7.932, -1.017, 13.354], [-3.909, 2.367, 13.408], [-4.493, 5.076, 13.358], [-5.0, 7.825, 13.501], [-6.411, -0.702, 15.427], [-9.426, 2.76, 15.429], [-7.397, 4.5, 15.423], [-8.948, 0.163, 15.467], [-4.424, 1.007, 15.507], [-4.902, 3.622, 15.507], [-8.433, -2.456, 15.494], [-5.404, 6.238, 15.514], [-2.397, 2.759, 15.521], [-7.919, -5.054, 15.493], [-5.92, -3.322, 15.331], [-6.919, 1.885, 15.31], [-3.409, 8.014, 15.547], [-3.938, -1.566, 15.549], [-1.89, 0.166, 15.376], [-2.87, 5.371, 15.586], [-5.423, 2.183, 17.747], [-1.405, 5.667, 17.76], [-4.418, -3.027, 17.762], [-0.401, 0.444, 17.736], [-7.916, 3.049, 17.7], [-3.914, 6.533, 17.778], [-6.92, -2.161, 17.721], [-2.903, 1.309, 17.747], [-7.422, 0.455, 17.723], [-3.407, 3.924, 17.779], [-6.413, -4.761, 17.721], [-2.41, -1.282, 17.775], [-4.923, -0.42, 17.812], [-0.904, 3.052, 17.816], [-5.92, 4.799, 17.804], [-1.913, 8.275, 17.817], [-3.407, -0.124, 20.03], [-7.416, -3.604, 20.018], [-4.408, 5.083, 20.041], [-8.419, 1.614, 20.054], [-5.924, 0.751, 20.018], [-1.899, 4.221, 20.046], [-6.922, 5.95, 20.023], [-2.908, 9.431, 20.05], [-5.418, -1.868, 20.015], [-1.395, 1.599, 20.034], [-6.425, 3.342, 20.033], [-2.405, 6.82, 20.062], [-4.921, 7.702, 20.005], [-8.923, 4.205, 19.947], [-3.912, 2.471, 19.972], [-7.913, -0.983, 19.982]]}, "structure_relaxed_in_r2scan": {"lattice_angstrom": [[-2.007, 10.427, 0.0], [-8.027, -6.951, 0.0], [-3.781, 2.149, 37.785]], "species": ["Ta", "Ta", "Rh", "Ta", "Rh", "Rh", "Ta", "Rh", "Rh", "Rh", "Rh", "Rh", "Rh", "Rh", "Rh", "Rh", "Ge", "Ge", "Ta", "Ta", "Rh", "Ta", "Rh", "Rh", "Rh", "Rh", "Rh", "Rh", "Rh", "Rh", "Rh", "Rh", "Ge", "Ge", "Ge", "Ge", "Rh", "Ge", "Ge", "Ge", "Ge", "Ge", "Ge", "Ge", "Ge", "Ge", "Ge", "Ge", "Ge", "Ge", "Ge", "Ge", "Ge", "Ge", "Ge", "Ge", "Ge", "Ge", "Ge", "Ge", "Ge", "Ge", "Ge", "Ge", "Ge", "Ge", "Ge", "Ge", "Ge", "Ge", "Ge", "Ge", "Ge", "Ge", "Ge", "Ge", "Ge", "Ge", "Ge", "Ge", "Ge", "Ge", "Ge", "Ge", "Ge", "Ge", "Ge", "Ge", "Ge", "Ge", "Ge", "Ge", "Ge", "Ge", "Ge", "Ge", "Ge", "Ge", "Ge", "Ge", "Ge", "Ge", "Ge", "Ge", "Ge", "Ge", "Ge", "Ge", "Ge", "Ge", "Ge", "Ge", "Ge", "Ge", "Ge", "Ge", "Ge", "Ge", "Ge", "Ge", "Ge", "Ge", "Ge", "Ge", "Ge", "Ge", "Ge", "Ge", "Ge", "Ge", "Ge", "Ge", "Ge", "Ge", "Ge", "Ge", "Ge", "Rh", "Rh", "Rh", "Rh", "Rh", "Rh", "Rh", "Rh", "Rh", "Rh", "Rh", "Ta", "Ta", "Ta", "Ge", "Ge", "Rh", "Rh", "Rh", "Rh", "Rh", "Rh", "Rh", "Rh", "Rh", "Rh", "Ta", "Ta", "Rh", "Rh", "Ta", "Ta", "Rh", "Rh", "Rh", "Rh", "Rh", "Rh", "Rh", "Rh", "Rh", "Rh", "Rh", "Rh", "Ta", "Ta", "Ta", "Ta", "Rh", "Rh", "Rh", "Rh", "Rh", "Rh", "Rh", "Rh", "Rh", "Rh", "Rh", "Rh", "Ta", "Ta", "Ta", "Ta"], "cartesian_positions_angstrom": [[-4.202, 4.952, -15.585], [-3.16, -0.247, -15.453], [-4.669, 7.587, -15.58], [-8.152, 1.491, -15.435], [-2.144, 6.692, -15.548], [-2.645, 9.337, -15.56], [-7.153, -3.732, -15.381], [-8.659, 4.09, -15.548], [-1.123, 1.46, -15.515], [-1.636, 4.076, -15.469], [-6.128, 3.222, -15.52], [-3.652, 2.36, -15.488], [-5.65, 0.618, -15.473], [-5.171, -1.999, -15.464], [-6.634, 5.848, -15.476], [-7.683, -1.12, -15.445], [-2.512, 5.286, -13.416], [-3.143, 8.038, -13.478], [-7.136, 4.383, -13.43], [-2.1, 2.507, -13.374], [-3.642, -1.696, -13.28], [-6.17, -0.815, -13.33], [-9.199, 2.676, -13.26], [-7.648, -5.221, -13.185], [-4.835, 6.238, -13.193], [-4.171, 0.912, -13.168], [-6.623, 1.812, -13.182], [-8.782, 0.03, -13.151], [-4.545, 3.549, -13.117], [-8.18, -2.597, -13.063], [-5.566, -3.467, -13.125], [-1.656, 0.031, -12.869], [-8.212, 1.609, -11.25], [-3.496, -0.434, -11.202], [-6.42, 5.838, -11.187], [-0.032, 0.158, -11.095], [-2.308, 4.137, -11.135], [-6.204, 3.246, -11.047], [-8.214, -4.151, -11.04], [-3.85, 2.246, -11.044], [-8.549, -1.026, -10.927], [-6.21, -2.376, -11.003], [-3.902, 6.035, -10.882], [-3.922, -0.019, -8.712], [-8.052, -0.061, -8.626], [-2.028, 3.562, -8.709], [-8.043, -6.929, -8.621], [-4.022, 6.954, -8.596], [-6.015, -3.416, -8.656], [-6.016, 3.421, -8.561], [-5.991, 1.076, -7.849], [-8.023, 4.647, -7.833], [-1.999, 1.238, -7.814], [-1.999, 8.106, -7.802], [-3.994, -2.301, -7.786], [-4.011, 4.63, -7.754], [-8.041, -2.347, -7.732], [-8.027, -2.317, -5.325], [-2.007, 8.11, -5.325], [-6.02, 1.158, -5.325], [-8.027, 4.634, -5.325], [-2.007, 1.158, -5.325], [-4.013, 4.634, -5.325], [-4.013, -2.317, -5.325], [-6.02, -1.158, -4.506], [-8.027, 2.317, -4.506], [-4.013, 2.317, -4.506], [-6.02, 5.793, -4.506], [-8.027, -4.634, -4.506], [-2.007, 5.793, -4.506], [-2.007, -1.158, -4.506], [-6.02, -1.158, -2.048], [-8.027, 2.317, -2.048], [-4.013, 2.317, -2.048], [-6.02, 5.793, -2.048], [-8.027, -4.634, -2.048], [-2.007, 5.793, -2.048], [-2.007, -1.158, -2.048], [-4.013, 0.0, -1.229], [-6.02, 3.476, -1.229], [-2.007, 3.476, -1.229], [-4.013, 6.951, -1.229], [-6.02, -3.476, -1.229], [-8.027, 0.0, -1.229], [-2.007, 10.427, -1.229], [-4.013, 0.0, 1.229], [-6.02, 3.476, 1.229], [-2.007, 3.476, 1.229], [-4.013, 6.951, 1.229], [-6.02, -3.476, 1.229], [-8.027, 0.0, 1.229], [0.0, 0.0, 1.229], [-2.007, 1.158, 2.048], [-4.013, 4.634, 2.048], [-8.027, -2.317, 2.048], [-2.007, 8.11, 2.048], [-4.013, -2.317, 2.048], [-6.02, 1.158, 2.048], [-8.027, 4.634, 2.048], [-2.007, 1.158, 4.506], [-4.013, 4.634, 4.506], [-8.027, -2.317, 4.506], [-2.007, 8.11, 4.506], [-4.013, -2.317, 4.506], [-6.02, 1.158, 4.506], [-8.027, 4.634, 4.506], [-8.027, -4.634, 5.325], [-2.007, 5.793, 5.325], [-6.02, -1.158, 5.325], [-8.027, 2.317, 5.325], [-2.007, -1.158, 5.325], [-4.013, 2.317, 5.325], [-6.02, 5.793, 5.325], [-8.06, 2.368, 7.736], [-6.043, -1.191, 7.746], [-2.058, -1.154, 7.772], [-4.073, 2.309, 7.761], [-8.051, -4.655, 7.855], [-2.023, 5.815, 7.844], [-6.03, 5.807, 7.877], [-7.979, 0.064, 8.524], [-2.071, 3.44, 8.639], [-4.087, -0.033, 8.62], [-0.058, -0.046, 8.674], [-6.061, -3.466, 8.714], [-4.019, 7.018, 8.705], [-6.064, 3.455, 8.73], [-9.317, 2.711, 10.974], [-5.248, 2.488, 11.003], [-7.759, 0.455, 10.979], [-3.14, 7.597, 10.991], [-7.291, 4.446, 11.064], [-4.565, -0.531, 11.048], [-2.501, 2.984, 11.065], [-1.992, 0.419, 11.147], [-1.568, 5.638, 11.211], [-6.098, -3.352, 11.219], [-5.938, 0.713, 12.656], [-2.923, 9.403, 12.855], [-6.783, 5.986, 13.069], [-5.411, -1.844, 13.023], [-6.309, 3.382, 13.124], [-1.402, 1.632, 13.201], [-1.953, 4.207, 13.169], [-3.436, -0.134, 13.197], [-8.446, 1.584, 13.191], [-7.44, -3.614, 13.177], [-2.667, 6.794, 13.268], [-8.953, 4.238, 13.318], [-7.931, -1.007, 13.359], [-3.908, 2.413, 13.39], [-4.488, 5.079, 13.341], [-4.999, 7.824, 13.517], [-6.41, -0.689, 15.413], [-9.437, 2.762, 15.393], [-7.4, 4.512, 15.415], [-8.965, 0.168, 15.448], [-4.436, 1.014, 15.472], [-4.913, 3.636, 15.507], [-8.44, -2.442, 15.485], [-5.42, 6.238, 15.521], [-2.402, 2.774, 15.511], [-7.923, -5.042, 15.497], [-5.927, -3.31, 15.343], [-6.921, 1.9, 15.346], [-3.407, 8.02, 15.548], [-3.952, -1.543, 15.551], [-1.89, 0.177, 15.406], [-2.869, 5.379, 15.578], [-5.424, 2.182, 17.731], [-1.406, 5.672, 17.758], [-4.422, -3.021, 17.759], [-0.399, 0.442, 17.73], [-7.924, 3.053, 17.681], [-3.922, 6.537, 17.761], [-6.918, -2.152, 17.706], [-2.913, 1.314, 17.733], [-7.43, 0.457, 17.713], [-3.413, 3.925, 17.764], [-6.41, -4.758, 17.71], [-2.418, -1.281, 17.77], [-4.93, -0.412, 17.8], [-0.903, 3.056, 17.796], [-5.921, 4.803, 17.793], [-1.916, 8.281, 17.806], [-3.415, -0.114, 20.016], [-7.421, -3.595, 19.998], [-4.413, 5.087, 20.039], [-8.426, 1.619, 20.038], [-5.927, 0.757, 20.008], [-1.902, 4.225, 20.036], [-6.915, 5.955, 20.032], [-2.909, 9.433, 20.041], [-5.418, -1.863, 20.009], [-1.398, 1.609, 20.008], [-6.422, 3.351, 20.014], [-2.41, 6.827, 20.052], [-4.921, 7.702, 19.985], [-8.921, 4.212, 19.933], [-3.916, 2.478, 19.954], [-7.918, -0.983, 19.963]]}}, {"contact_face": "(111)", "contact_strains_percent": [-2.8, -2.8], "area_angstrom2": 97.6, "formula": "Ge107Rh72Ta23", "electron_barrier_eV": 0.66, "hole_barrier_eV": -0.01, "interface_energy_J_per_m2": 0.95, "rough_electron_barriers_at_the_semiconductors_upper_and_lower_faces_from_the_field_in_its_middle_eV": [0.6, 0.72], "k_mesh": [4, 4, 1], "largest_force_eV_per_angstrom": 0.047, "relaxation_settled": true, "thickest_mixed_layer_angstrom": 2.3, "contact_atoms": 95, "contact_atoms_over_3.6_angstrom_from_the_semiconductors": 53, "structure_from_the_learned_potential": {"lattice_angstrom": [[-2.007, 10.427, 0.0], [-8.027, -6.951, 0.0], [-0.516, -0.229, 37.836]], "species": ["Ta", "Ta", "Ta", "Rh", "Ta", "Rh", "Rh", "Rh", "Rh", "Rh", "Rh", "Rh", "Rh", "Rh", "Rh", "Rh", "Ta", "Ta", "Ge", "Ta", "Rh", "Rh", "Ta", "Rh", "Rh", "Rh", "Rh", "Rh", "Rh", "Rh", "Rh", "Rh", "Ge", "Ge", "Ge", "Ge", "Ge", "Ge", "Rh", "Ge", "Ge", "Ge", "Ge", "Rh", "Ge", "Ge", "Ge", "Ge", "Ge", "Ge", "Ge", "Ge", "Ge", "Ge", "Ge", "Ge", "Ge", "Ge", "Ge", "Ge", "Ge", "Ge", "Ge", "Ge", "Ge", "Ge", "Ge", "Ge", "Ge", "Ge", "Ge", "Ge", "Ge", "Ge", "Ge", "Ge", "Ge", "Ge", "Ge", "Ge", "Ge", "Ge", "Ge", "Ge", "Ge", "Ge", "Ge", "Ge", "Ge", "Ge", "Ge", "Ge", "Ge", "Ge", "Ge", "Ge", "Ge", "Ge", "Ge", "Ge", "Ge", "Ge", "Ge", "Ge", "Ge", "Ge", "Ge", "Ge", "Ge", "Ge", "Ge", "Ge", "Ge", "Ge", "Ge", "Ge", "Ge", "Ge", "Ge", "Ge", "Ge", "Ge", "Ge", "Ge", "Ge", "Ge", "Ge", "Ge", "Ge", "Ge", "Ge", "Ge", "Ge", "Ge", "Ge", "Rh", "Ge", "Ge", "Ge", "Rh", "Rh", "Rh", "Rh", "Rh", "Rh", "Rh", "Rh", "Rh", "Rh", "Ta", "Ta", "Ta", "Ge", "Ge", "Rh", "Rh", "Rh", "Rh", "Rh", "Rh", "Rh", "Rh", "Rh", "Rh", "Ta", "Rh", "Rh", "Ta", "Ta", "Ta", "Rh", "Rh", "Rh", "Rh", "Rh", "Rh", "Rh", "Rh", "Rh", "Rh", "Rh", "Rh", "Ta", "Ta", "Ta", "Ta", "Rh", "Rh", "Rh", "Rh", "Rh", "Rh", "Rh", "Rh", "Rh", "Rh", "Rh", "Rh", "Ta", "Ta", "Ta", "Ta"], "cartesian_positions_angstrom": [[-3.684, 2.286, -15.632], [-8.693, 3.997, -15.522], [-7.675, -1.235, -15.483], [-5.696, 0.484, -15.677], [-4.672, 7.456, -15.483], [-6.163, 3.101, -15.659], [-8.178, 1.384, -15.65], [-2.666, 9.208, -15.637], [-5.176, -2.135, -15.652], [-3.178, -0.352, -15.637], [-2.164, 6.585, -15.624], [-1.157, 1.383, -15.614], [-4.143, 4.854, -15.619], [-1.645, 3.982, -15.588], [-6.671, 5.714, -15.606], [-7.159, -3.834, -15.555], [-4.766, -0.734, -13.531], [-1.644, 8.04, -13.507], [-2.625, 0.991, -13.391], [-5.636, 4.516, -13.493], [-5.111, 1.842, -13.436], [-7.632, 2.847, -13.403], [-0.606, 2.837, -13.428], [-2.18, -1.485, -13.332], [-1.178, 5.42, -13.314], [-7.197, 0.261, -13.286], [-0.191, 0.228, -13.241], [-3.098, 3.61, -13.24], [-6.143, -4.994, -13.235], [-3.669, 6.235, -13.205], [-4.175, -3.25, -13.228], [-6.674, -2.374, -12.893], [-4.723, 2.896, -11.286], [-7.948, 1.827, -11.202], [-2.173, 6.485, -11.185], [-2.694, 9.145, -11.169], [-3.322, -1.796, -11.17], [-7.457, -5.737, -11.119], [-4.07, 0.507, -11.109], [-6.359, -0.433, -11.086], [-5.67, -3.726, -11.037], [-4.974, 6.057, -11.057], [-8.428, -2.408, -11.092], [-6.756, 4.199, -11.029], [-2.196, 2.438, -10.97], [-7.899, 0.043, -8.841], [-0.03, 0.008, -8.742], [-4.023, 6.857, -8.7], [-6.069, 3.529, -8.685], [-3.998, 0.088, -8.68], [-2.017, 3.44, -8.606], [-5.993, -3.444, -8.564], [-1.956, 8.082, -7.854], [-8.056, 4.638, -7.775], [-8.029, -2.258, -7.834], [-3.97, -2.262, -7.801], [-6.005, 1.216, -7.782], [-4.037, 4.586, -7.771], [-1.988, 1.136, -7.75], [-8.027, -2.317, -5.325], [-2.007, 8.11, -5.325], [-6.02, 1.158, -5.325], [-8.027, 4.634, -5.325], [-2.007, 1.158, -5.325], [-4.013, 4.634, -5.325], [-4.013, -2.317, -5.325], [-6.02, -1.158, -4.506], [-8.027, 2.317, -4.506], [-4.013, 2.317, -4.506], [-6.02, 5.793, -4.506], [-8.027, -4.634, -4.506], [-2.007, 5.793, -4.506], [-2.007, -1.158, -4.506], [-6.02, -1.158, -2.048], [-8.027, 2.317, -2.048], [-4.013, 2.317, -2.048], [-6.02, 5.793, -2.048], [-8.027, -4.634, -2.048], [-2.007, 5.793, -2.048], [-2.007, -1.158, -2.048], [-4.013, 0.0, -1.229], [-6.02, 3.476, -1.229], [-2.007, 3.476, -1.229], [-4.013, 6.951, -1.229], [-6.02, -3.476, -1.229], [-8.027, 0.0, -1.229], [-2.007, 10.427, -1.229], [-4.013, 0.0, 1.229], [-6.02, 3.476, 1.229], [-2.007, 3.476, 1.229], [-4.013, 6.951, 1.229], [-6.02, -3.476, 1.229], [-8.027, 0.0, 1.229], [0.0, 0.0, 1.229], [-2.007, 1.158, 2.048], [-4.013, 4.634, 2.048], [-8.027, -2.317, 2.048], [-2.007, 8.11, 2.048], [-4.013, -2.317, 2.048], [-6.02, 1.158, 2.048], [-8.027, 4.634, 2.048], [-2.007, 1.158, 4.506], [-4.013, 4.634, 4.506], [-8.027, -2.317, 4.506], [-2.007, 8.11, 4.506], [-4.013, -2.317, 4.506], [-6.02, 1.158, 4.506], [-8.027, 4.634, 4.506], [-8.027, -4.634, 5.325], [-2.007, 5.793, 5.325], [-6.02, -1.158, 5.325], [-8.027, 2.317, 5.325], [-2.007, -1.158, 5.325], [-4.013, 2.317, 5.325], [-6.02, 5.793, 5.325], [-6.072, 5.79, 7.749], [-6.024, -1.142, 7.768], [-2.021, 5.76, 7.763], [-8.024, -4.613, 7.819], [-2.028, -1.138, 7.815], [-4.049, 2.226, 7.846], [-8.04, 2.275, 7.809], [-4.042, 6.881, 8.59], [-2.057, 3.448, 8.607], [-6.017, -3.425, 8.637], [-6.048, 3.489, 8.622], [-4.055, -0.095, 8.794], [-7.98, -6.903, 8.704], [-8.081, -0.073, 8.762], [-1.651, -1.6, 10.964], [-3.99, 6.036, 10.963], [-5.221, -2.891, 10.969], [-1.298, 7.963, 10.885], [-6.238, 3.979, 11.038], [-2.232, 3.769, 11.053], [-3.931, -0.794, 11.139], [-8.04, -1.45, 11.105], [-9.383, 3.997, 11.122], [-4.657, 1.176, 12.129], [-5.883, 5.865, 12.578], [-6.445, -1.095, 12.87], [-7.758, 4.0, 12.984], [-3.75, 7.489, 13.114], [-8.706, -2.866, 13.023], [-9.17, -0.213, 13.023], [-9.872, 2.338, 12.947], [-2.702, 2.343, 13.075], [-5.3, 3.198, 13.144], [-8.272, -5.451, 13.109], [-2.244, -0.158, 13.301], [-6.303, -3.825, 13.262], [-3.252, 4.942, 13.319], [-4.171, -2.006, 13.334], [-7.207, 1.393, 13.42], [-7.177, 5.482, 15.297], [-3.662, -0.602, 15.446], [-3.184, 8.968, 15.373], [-4.693, 4.596, 15.424], [-5.664, -2.337, 15.371], [-2.647, 6.364, 15.406], [-1.691, 1.175, 15.443], [-2.166, 3.766, 15.412], [-6.16, 0.264, 15.422], [-7.711, -4.04, 15.428], [-8.151, -1.437, 15.222], [-6.701, 2.894, 15.431], [-8.722, 1.162, 15.414], [-9.228, 3.772, 15.29], [-4.179, 1.991, 15.324], [-5.133, 7.153, 15.46], [-3.677, 3.452, 17.645], [-7.697, -0.014, 17.641], [-2.67, -1.761, 17.673], [-6.69, -5.228, 17.634], [-5.682, 1.729, 17.655], [-1.66, 5.201, 17.662], [-4.68, -3.494, 17.656], [-0.665, -0.007, 17.664], [-3.182, 0.856, 17.682], [-7.191, -2.612, 17.656], [-4.178, 6.065, 17.685], [-8.203, 2.602, 17.658], [-5.196, -0.879, 17.732], [-1.166, 2.606, 17.754], [-6.206, 4.335, 17.717], [-2.17, 7.816, 17.729], [-4.68, 0.566, 19.937], [-8.684, -2.905, 19.976], [-5.68, 5.78, 19.961], [-9.698, 2.31, 19.944], [-6.693, -1.18, 19.931], [-2.672, 2.305, 19.952], [-7.694, 4.04, 19.946], [-3.682, 7.512, 19.964], [-4.175, -2.05, 19.952], [-8.186, -5.515, 19.966], [-5.176, 3.171, 19.937], [-9.188, -0.31, 19.96], [-6.188, -3.785, 19.876], [-2.171, -0.3, 19.891], [-7.196, 1.434, 19.852], [-3.161, 4.906, 19.898]]}, "structure_relaxed_in_r2scan": {"lattice_angstrom": [[-2.007, 10.427, 0.0], [-8.027, -6.951, 0.0], [-0.545, -0.25, 37.809]], "species": ["Ta", "Ta", "Ta", "Rh", "Ta", "Rh", "Rh", "Rh", "Rh", "Rh", "Rh", "Rh", "Rh", "Rh", "Rh", "Rh", "Ta", "Ta", "Ge", "Ta", "Rh", "Rh", "Ta", "Rh", "Rh", "Rh", "Rh", "Rh", "Rh", "Rh", "Rh", "Rh", "Ge", "Ge", "Ge", "Ge", "Ge", "Ge", "Rh", "Ge", "Ge", "Ge", "Ge", "Rh", "Ge", "Ge", "Ge", "Ge", "Ge", "Ge", "Ge", "Ge", "Ge", "Ge", "Ge", "Ge", "Ge", "Ge", "Ge", "Ge", "Ge", "Ge", "Ge", "Ge", "Ge", "Ge", "Ge", "Ge", "Ge", "Ge", "Ge", "Ge", "Ge", "Ge", "Ge", "Ge", "Ge", "Ge", "Ge", "Ge", "Ge", "Ge", "Ge", "Ge", "Ge", "Ge", "Ge", "Ge", "Ge", "Ge", "Ge", "Ge", "Ge", "Ge", "Ge", "Ge", "Ge", "Ge", "Ge", "Ge", "Ge", "Ge", "Ge", "Ge", "Ge", "Ge", "Ge", "Ge", "Ge", "Ge", "Ge", "Ge", "Ge", "Ge", "Ge", "Ge", "Ge", "Ge", "Ge", "Ge", "Ge", "Ge", "Ge", "Ge", "Ge", "Ge", "Ge", "Ge", "Ge", "Ge", "Ge", "Ge", "Ge", "Ge", "Ge", "Rh", "Ge", "Ge", "Ge", "Rh", "Rh", "Rh", "Rh", "Rh", "Rh", "Rh", "Rh", "Rh", "Rh", "Ta", "Ta", "Ta", "Ge", "Ge", "Rh", "Rh", "Rh", "Rh", "Rh", "Rh", "Rh", "Rh", "Rh", "Rh", "Ta", "Rh", "Rh", "Ta", "Ta", "Ta", "Rh", "Rh", "Rh", "Rh", "Rh", "Rh", "Rh", "Rh", "Rh", "Rh", "Rh", "Rh", "Ta", "Ta", "Ta", "Ta", "Rh", "Rh", "Rh", "Rh", "Rh", "Rh", "Rh", "Rh", "Rh", "Rh", "Rh", "Rh", "Ta", "Ta", "Ta", "Ta"], "cartesian_positions_angstrom": [[-3.664, 2.304, -15.648], [-8.666, 4.011, -15.542], [-7.654, -1.208, -15.498], [-5.672, 0.502, -15.652], [-4.657, 7.465, -15.495], [-6.135, 3.118, -15.664], [-8.15, 1.399, -15.653], [-2.656, 9.232, -15.638], [-5.157, -2.123, -15.602], [-3.15, -0.335, -15.603], [-2.146, 6.596, -15.618], [-1.134, 1.392, -15.604], [-4.117, 4.872, -15.607], [-1.631, 3.999, -15.582], [-6.665, 5.733, -15.611], [-7.14, -3.81, -15.558], [-4.73, -0.706, -13.491], [-1.613, 8.064, -13.543], [-2.582, 1.004, -13.38], [-5.609, 4.549, -13.513], [-5.07, 1.873, -13.437], [-7.603, 2.866, -13.435], [-0.595, 2.852, -13.44], [-2.138, -1.488, -13.342], [-1.151, 5.445, -13.318], [-7.157, 0.292, -13.261], [-0.156, 0.238, -13.24], [-3.076, 3.637, -13.229], [-6.114, -4.967, -13.275], [-3.642, 6.262, -13.222], [-4.15, -3.208, -13.128], [-6.66, -2.349, -12.843], [-4.71, 2.95, -11.292], [-7.942, 1.877, -11.234], [-2.142, 6.521, -11.201], [-2.622, 9.154, -11.132], [-3.257, -1.738, -11.153], [-7.447, -5.707, -11.135], [-4.061, 0.556, -11.103], [-6.352, -0.402, -11.046], [-5.638, -3.743, -11.04], [-4.931, 6.012, -11.047], [-8.446, -2.402, -11.089], [-6.802, 4.203, -11.049], [-2.205, 2.489, -10.911], [-7.909, -0.012, -8.769], [-0.071, -0.041, -8.721], [-4.07, 6.844, -8.65], [-6.109, 3.513, -8.704], [-4.03, 0.064, -8.68], [-2.049, 3.427, -8.569], [-6.015, -3.483, -8.575], [-1.985, 8.046, -7.869], [-8.085, 4.608, -7.773], [-8.043, -2.319, -7.822], [-4.008, -2.272, -7.793], [-6.011, 1.205, -7.781], [-4.076, 4.552, -7.766], [-2.021, 1.108, -7.752], [-8.027, -2.317, -5.325], [-2.007, 8.11, -5.325], [-6.02, 1.158, -5.325], [-8.027, 4.634, -5.325], [-2.007, 1.158, -5.325], [-4.013, 4.634, -5.325], [-4.013, -2.317, -5.325], [-6.02, -1.158, -4.506], [-8.027, 2.317, -4.506], [-4.013, 2.317, -4.506], [-6.02, 5.793, -4.506], [-8.027, -4.634, -4.506], [-2.007, 5.793, -4.506], [-2.007, -1.158, -4.506], [-6.02, -1.158, -2.048], [-8.027, 2.317, -2.048], [-4.013, 2.317, -2.048], [-6.02, 5.793, -2.048], [-8.027, -4.634, -2.048], [-2.007, 5.793, -2.048], [-2.007, -1.158, -2.048], [-4.013, 0.0, -1.229], [-6.02, 3.476, -1.229], [-2.007, 3.476, -1.229], [-4.013, 6.951, -1.229], [-6.02, -3.476, -1.229], [-8.027, 0.0, -1.229], [-2.007, 10.427, -1.229], [-4.013, 0.0, 1.229], [-6.02, 3.476, 1.229], [-2.007, 3.476, 1.229], [-4.013, 6.951, 1.229], [-6.02, -3.476, 1.229], [-8.027, 0.0, 1.229], [0.0, 0.0, 1.229], [-2.007, 1.158, 2.048], [-4.013, 4.634, 2.048], [-8.027, -2.317, 2.048], [-2.007, 8.11, 2.048], [-4.013, -2.317, 2.048], [-6.02, 1.158, 2.048], [-8.027, 4.634, 2.048], [-2.007, 1.158, 4.506], [-4.013, 4.634, 4.506], [-8.027, -2.317, 4.506], [-2.007, 8.11, 4.506], [-4.013, -2.317, 4.506], [-6.02, 1.158, 4.506], [-8.027, 4.634, 4.506], [-8.027, -4.634, 5.325], [-2.007, 5.793, 5.325], [-6.02, -1.158, 5.325], [-8.027, 2.317, 5.325], [-2.007, -1.158, 5.325], [-4.013, 2.317, 5.325], [-6.02, 5.793, 5.325], [-6.089, 5.792, 7.759], [-6.005, -1.131, 7.778], [-2.02, 5.781, 7.76], [-8.036, -4.609, 7.814], [-2.021, -1.129, 7.808], [-4.043, 2.239, 7.836], [-8.04, 2.278, 7.8], [-4.045, 6.893, 8.574], [-2.057, 3.472, 8.588], [-6.039, -3.427, 8.644], [-6.047, 3.48, 8.613], [-4.022, -0.067, 8.777], [-7.979, -6.909, 8.683], [-8.059, -0.07, 8.708], [-1.631, -1.694, 10.933], [-4.011, 6.03, 10.968], [-5.15, -2.906, 10.943], [-1.216, 8.035, 10.896], [-6.273, 3.921, 11.047], [-2.228, 3.772, 11.034], [-3.931, -0.798, 11.125], [-8.067, -1.412, 11.082], [-9.402, 3.977, 11.139], [-4.507, 1.277, 11.928], [-5.866, 5.815, 12.608], [-6.431, -1.185, 12.819], [-7.76, 4.0, 13.018], [-3.765, 7.49, 13.131], [-8.695, -2.853, 13.029], [-9.143, -0.203, 13.034], [-9.876, 2.339, 12.989], [-2.678, 2.36, 13.051], [-5.31, 3.11, 13.116], [-8.256, -5.452, 13.113], [-2.241, -0.17, 13.248], [-6.284, -3.831, 13.27], [-3.242, 4.939, 13.307], [-4.167, -1.998, 13.336], [-7.187, 1.363, 13.434], [-7.182, 5.478, 15.295], [-3.67, -0.605, 15.412], [-3.191, 8.959, 15.359], [-4.713, 4.588, 15.363], [-5.678, -2.333, 15.374], [-2.659, 6.36, 15.395], [-1.697, 1.165, 15.413], [-2.165, 3.758, 15.397], [-6.156, 0.25, 15.407], [-7.712, -4.048, 15.416], [-8.172, -1.45, 15.257], [-6.705, 2.899, 15.425], [-8.731, 1.149, 15.42], [-9.237, 3.754, 15.297], [-4.172, 1.987, 15.344], [-5.142, 7.142, 15.48], [-3.684, 3.45, 17.619], [-7.705, -0.02, 17.632], [-2.678, -1.764, 17.66], [-6.691, -5.232, 17.624], [-5.686, 1.719, 17.629], [-1.666, 5.194, 17.649], [-4.69, -3.494, 17.648], [-0.676, -0.01, 17.648], [-3.183, 0.846, 17.664], [-7.192, -2.621, 17.646], [-4.183, 6.055, 17.665], [-8.208, 2.598, 17.65], [-5.201, -0.884, 17.727], [-1.171, 2.597, 17.73], [-6.208, 4.327, 17.702], [-2.178, 7.811, 17.711], [-4.683, 0.561, 19.937], [-8.692, -2.912, 19.968], [-5.687, 5.776, 19.954], [-9.705, 2.302, 19.922], [-6.692, -1.19, 19.93], [-2.675, 2.3, 19.935], [-7.698, 4.037, 19.922], [-3.692, 7.508, 19.944], [-4.187, -2.052, 19.948], [-8.195, -5.516, 19.949], [-5.182, 3.168, 19.909], [-9.196, -0.321, 19.942], [-6.191, -3.789, 19.859], [-2.177, -0.306, 19.87], [-7.195, 1.421, 19.841], [-3.169, 4.899, 19.879]]}}], "notes_on_the_results": {"notes": ["at hole barriers under 0.02 eV the Fermi level is inside r²SCAN's own valence band, whose holes may hold the barrier up", "in all of its cells the two crystals have mixed, so the interface isn't abrupt: the barrier there is that of the mixed layer found, and not of the contact's own crystal and face, and the interface energy includes the heat of that reaction, as far as this thin cell and short search let it go", "the search could add or remove atoms at the chemical potentials given, as if from a reservoir, and the interface energy includes what that gained; had the two crystals been their only source, with pure elements left over, the same cells would give 1.04 J/m², or less if those elements reacted in turn"]}, "run_times": ["structure search with the learned potential PET-MAD, 2 runs (201 to 202 atoms): 1,101 to 1,295 s each on 16 vCPUs (AMD EPYC).", "r²SCAN relaxation in our DFT code, 2 runs (201 to 202 atoms): 315 to 420 s each on 60 vCPUs (AMD EPYC, Intel Xeon).", "r²SCAN single point in our DFT code (201 atoms): 755 s on 60 vCPUs (AMD EPYC).", "r²SCAN single point in our DFT code (202 atoms): 333 s on 60 vCPUs (AMD EPYC)."]}